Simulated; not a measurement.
{"material": "A free film of tetragonal (P4₂/nmc) ZrO2 with (112) faces, 8 layers of cations thick, at +1.5% biaxial strain, bare", "series": ["A free film of tetragonal (P4₂/nmc) ZrO2 with (112) faces, 8 layers of cations thick, bare. What changes is the strain.", "A free film of a compound in the phase tetragonal (P4₂/nmc) with (112) faces, 8 layers of cations thick, at +1.5% biaxial strain, bare. What changes is the compound.", "A free film of ZrO2 with faces that come from the fluorite cube's {110}, 8 layers of cations thick, at +1.5% biaxial strain, bare. What changes is the phase and its face."], "method": "Plane-wave PAW DFT in VASP 6.6.1, with static nuclei and a 600 eV cutoff, on a neutral periodic film of Zr16O32 with 14 Å of vacuum and a dipole correction. It was cut from the crystal's r²SCAN+rVV10 structure (indexed on a cell of 3.595, 3.595 and 5.204 Å at 90.0°, 90.0° and 90.0°), with a face of 5.160 × 7.384 Å at 90.0°. Energies are on a 2×1 k-mesh that is shifted off Γ. Levels are on a 2×2 one with Γ, which can miss a band's edge, and so are HSE06's energies, as differences from r²SCAN+rVV10's. One-shot HSE06 is HSE06's energy and levels on r²SCAN+rVV10's orbitals, without self-consistency. There is no vibrational energy, substrate or electrode. The learned potential PET-MAD, with an electrostatic term of ours, relaxed 234 arrangements of a face on 1 cut between the layers of cations, with the inside held, and then 34 whole films. It also relaxed 26 starts made from the forms that like films take at another thickness or strain, in a smaller cell or in a like compound. With steps from PET-MAD, r²SCAN+rVV10 relaxed 4 structures, and this is the lowest that keeps the phase. The others ended -0.99, -0.99 and -1.00 eV from it. No larger cell was searched, and no other phase unless this film or a like one fell into it. Every atom was free, with no symmetry. The other functionals' values are single points on that structure and on its crystal's. By our own marks, a film keeps its phase if at most a twentieth of its middle layers' bonds break, as few are new, and as vectors they lie within 0.3 Å of the crystal's on average, and keep 40% of the differences between their lengths. A bond that moves by over 1.2 Å counts as broken.", "known_errors": ["r²SCAN+rVV10's bare surface energies, as means over Wulff shapes, against 17 measured on oxides, nearly all by calorimetry on powders: 28% off on average (our mark is 25%), and 7 are too large in size; the changes between them are 79% off (mark 50%), and 37 of 49 go the right way. This missed our marks. The measurements disagree too: monoclinic ZrO2 has 3.45 J/m² by its heat of solution (Radha et al., 2009), and 1.93 by that of adsorbing water (Drazin and Castro, 2015).", "r²SCAN+rVV10's shifts of the outer atoms, against 18 from diffraction on TiO2, Al2O3, MgO and ZnO: 64% off on average (our mark is 40%), and 12 are too large in size; 16 of 18 have the right sign. This missed our marks.", "The crystals' ionisation energies in HSE06, one-shot or self-consistent, against 9 from photoemission on oxides and GaN: 7% off on average (our mark is 10%), and 3 are too large in size; the changes between them are 71% off (mark 50%), and 24 of 27 go the right way. This missed our marks.", "A search with twice the effort, from another seed, found a lower form, by over 0.02 J/m², in 0 of 40 bare films that keep their phase. The largest gain was 0.00 J/m², or 0% of their mean surface energy.", "The records give the forms so found, but a film with no such start may have missed as much.", "In PBEsol, Quantum ESPRESSO's energies for each area differ from VASP's by 1.1% on average, in 82 of our bare films.", "On average over the 319 of our bare ZrO2 films that had both, one-shot HSE06 differs from self-consistent HSE06 by 0.2% in the energy for each area, +0.05 eV (+0.6%) in the ionisation energy and +0.12 eV (+2.4%) in the gap."], "doubts": ["Some of these results are doubtful; see the notes after them."], "thickness_at_the_crystal's_density_nm": 1.43, "r²SCAN+rVV10_phase": "Of the 96 bonds that its middle has as cut, it has broken 2, and it has made 0 new. As vectors they lie 0.16 Å from the crystal's, and have 96% of the differences between their lengths. The coordination there is 6.6. So it keeps its phase. It is only metastable, as another film that was found lies 1.00 eV a cell (62 meV per cation) lower in r²SCAN+rVV10, at the same lattice. Of the 96 bonds that that one's middle has as cut, it has broken 12, and it has made 0 new. As vectors they lie 0.54 Å from the crystal's, and have 104% of the differences between their lengths. The coordination there is 6.8. So it has left its phase, as it was cut. Of the compound's crystals that we calculated, each turned and strained to fit, the nearest to its middle is polar orthorhombic (Pca2₁), with the atoms a root-mean-square 0.09 Å off, and the next is non-polar orthorhombic (Pbcn), at 0.36 Å.", "energies": {"about": "The film's energy over that of its crystal under the same strain, for the area of its two faces, so it's their mean.", "surface_energy_J_per_m2": {"r²SCAN+rVV10": 1.933, "r²SCAN": 1.687, "PBEsol": 1.572, "LDA": 1.82, "one-shot HSE06": 1.543, "HSE06": 1.544, "spread_as_percent_of_the_main_value": 20}, "the_compound's_usual_phase": "monoclinic (P2₁/c)", "the_film's_energy_over_that_phase's_crystal_meV_per_cation": {"r²SCAN+rVV10": 649.0, "r²SCAN": 590.4, "PBEsol": 563.1, "LDA": 627.3, "one-shot HSE06": 571.1, "HSE06": 570.1}, "its_own_crystal's_part_of_that_meV_per_cation": {"r²SCAN+rVV10": 74.5, "r²SCAN": 88.9, "PBEsol": 95.8, "LDA": 86.4, "one-shot HSE06": 112.3, "HSE06": 111.1}}, "r²SCAN+rVV10_stress": {"about": "The film's stress beyond its crystal's, as the mean of its two faces. It's positive where a face would shrink, and x is along the cell's first axis.", "surface_stress_N_per_m": {"xx": -4.98, "yy": 3.09, "xy": -0.02}, "the_crystal's_own_GPa": {"xx": 6.5, "yy": 1.47, "xy": 0.05}}, "levels_eV": {"the_top's_vacuum_over_the_bottom's": {"r²SCAN+rVV10": 0.0, "r²SCAN": 0.0, "PBEsol": 0.0, "LDA": 0.0, "HSE06": 0.0}, "about_the_edges": "Against the vacuum beside each face. The film's own edges are its last filled and first empty levels, wherever in the film they lie. The crystal's edges are those of the bulk, placed by the mean potential at the middle layers' cations, so they leave out surface states and confinement.", "the_film's_own_edges": {"r²SCAN+rVV10": {"top": {"ionisation_energy": 6.28, "electron_affinity": 2.37}, "bottom": {"ionisation_energy": 6.28, "electron_affinity": 2.37}, "gap": 3.91}, "one-shot HSE06": {"top": {"ionisation_energy": 7.04, "electron_affinity": 1.92}, "bottom": {"ionisation_energy": 7.03, "electron_affinity": 1.92}, "gap": 5.12}, "HSE06": {"top": {"ionisation_energy": 6.98, "electron_affinity": 1.98}, "bottom": {"ionisation_energy": 6.98, "electron_affinity": 1.98}, "gap": 5.0}}, "the_crystal's_edges": {"r²SCAN+rVV10": {"top": {"ionisation_energy": 7.01, "electron_affinity": 2.55}, "bottom": {"ionisation_energy": 7.01, "electron_affinity": 2.55}, "gap": 4.46}, "one-shot HSE06": {"top": {"ionisation_energy": 7.74, "electron_affinity": 2.06}, "bottom": {"ionisation_energy": 7.74, "electron_affinity": 2.06}, "gap": 5.67}, "HSE06": {"top": {"ionisation_energy": 7.73, "electron_affinity": 2.15}, "bottom": {"ionisation_energy": 7.72, "electron_affinity": 2.14}, "gap": 5.58}}}, "r²SCAN+rVV10_structure": {"about": "Coordinations are Hoppe's effective ones, with their weighted bond lengths. An anion's charge is Bader's, with its hydrogens'. A face's anions are those down to 1.2 Å under its outer layer of cations.", "space_group_within_0.05_A": "P2_1", "its_cut_leaves_two_like_faces": true, "the_crystal": {"coordination": 6.5, "bond_A": 2.158, "bader_charge_e": 2.69, "anions": ["8 O on 4 cations at 2.24 Å, -1.34 e"]}, "layers_of_cations_from_the_top": {"coordination": [4.7, 5.8, 6.7, 6.4, 6.4, 6.7, 5.8, 4.7], "bond_A": [2.048, 2.111, 2.167, 2.153, 2.153, 2.167, 2.111, 2.049], "bader_charge_e": [2.59, 2.65, 2.69, 2.69, 2.69, 2.69, 2.65, 2.59]}, "spacings_between_them_A": [1.628, 1.841, 1.753, 1.831, 1.752, 1.843, 1.626], "their_changes_from_the_crystal's_percent": [-9.0, 2.8, -2.1, 2.3, -2.1, 3.0, -9.2], "each_face's_anions_and_any_foreign_ones_inside": {"top": ["3 O on 2 cations at 1.99 Å, -1.25 e", "1 O on 3 cations at 2.16 Å, -1.34 e"], "bottom": ["3 O on 2 cations at 1.99 Å, -1.25 e", "1 O on 3 cations at 2.16 Å, -1.34 e"]}, "cell_A": [[5.16, 0.0, 0.0], [0.0, 7.384, 0.0], [0.0, 0.0, 27.8]], "fractional_positions": {"O": "0.0693 0.6287 0.7478; 0.7959 0.1197 0.7286; 0.2902 0.0569 0.7246; 0.6027 0.5333 0.7217; 0.7339 0.8455 0.6674; 0.1773 0.3975 0.6667; 0.2302 0.8127 0.6574; 0.7036 0.3226 0.6519; 0.2662 0.1178 0.6072; 0.7489 0.6097 0.6005; 0.7690 0.0586 0.5901; 0.2468 0.5605 0.5875; 0.7325 0.3487 0.5396; 0.2470 0.8627 0.5389; 0.2294 0.2946 0.5268; 0.7474 0.8045 0.5249; 0.2473 0.5962 0.4750; 0.7289 0.1062 0.4731; 0.7465 0.5380 0.4611; 0.2318 0.0520 0.4603; 0.7461 0.8402 0.4125; 0.2685 0.3420 0.4099; 0.2481 0.7910 0.3993; 0.7653 0.2832 0.3928; 0.2028 0.0782 0.3480; 0.7284 0.5882 0.3425; 0.6765 0.0036 0.3333; 0.2317 0.5551 0.3325; 0.1019 0.8676 0.2782; 0.7867 0.3430 0.2754; 0.2928 0.2813 0.2713; 0.5682 0.7722 0.2522", "Zr": "0.0124 0.8716 0.7208; 0.9166 0.3846 0.7206; 0.5120 0.0783 0.6678; 0.4802 0.5855 0.6565; 0.0035 0.3283 0.5968; 0.9916 0.8309 0.5951; 0.4963 0.0859 0.5343; 0.5122 0.5772 0.5315; 0.0119 0.8235 0.4684; 0.9960 0.3148 0.4657; 0.4909 0.5697 0.4049; 0.5028 0.0727 0.4032; 0.9791 0.8151 0.3434; 0.0100 0.3222 0.3320; 0.4156 0.0167 0.2794; 0.5100 0.5295 0.2791"}}, "notes_on_the_results": {"doubts": ["Any faces with which it leaves its phase are passed over, so its faces needn't be those that it has at other thicknesses.", "No barrier towards the lower film was calculated, so this one may only rest on a shoulder on the way there."]}, "run_times": ["a crystal's r²SCAN+rVV10 relaxation in VASP, with steps from PET-MAD, 11 runs (12 to 24 atoms): 274 to 1,537 s each on 16 vCPUs (AMD EPYC, Intel Xeon).", "a search of the faces with the learned potential PET-MAD, 2 runs (48 atoms): 212 to 258 s each on 16 vCPUs (AMD EPYC, Intel Xeon).", "a film's r²SCAN+rVV10 relaxation in VASP, with steps from PET-MAD, 7 runs (48 atoms): 409 to 2,629 s each on 16 vCPUs (AMD EPYC, Intel Xeon).", "relaxations with the learned potential PET-MAD, 3 runs (48 atoms): 66 to 186 s each on 8 vCPUs (AMD EPYC, Intel Xeon).", "a film's single points in VASP, in r²SCAN+rVV10, r²SCAN, PBEsol and the LDA, with Bader's charges by critic2 (48 atoms): 650 s on 16 vCPUs (AMD EPYC).", "a film's one-shot HSE06 single point in VASP, after one in r²SCAN+rVV10 (48 atoms): 667 s on 16 vCPUs (AMD EPYC).", "a film's HSE06 single point in VASP, after one in r²SCAN+rVV10 (48 atoms): 5,030 s on 32 vCPUs (Intel Xeon).", "a crystal's single points in VASP, in r²SCAN+rVV10, r²SCAN, PBEsol and the LDA, with Bader's charges by critic2, 2 runs (12 atoms): 152 to 181 s each on 8 vCPUs (AMD EPYC, Intel Xeon).", "a crystal's one-shot HSE06 single point in VASP, after one in r²SCAN+rVV10, 4 runs (12 atoms): 183 to 213 s each on 8 vCPUs (AMD EPYC).", "a crystal's HSE06 single point in VASP, after one in r²SCAN+rVV10, 4 runs (12 atoms): 835 to 1,262 s each on 32 vCPUs (AMD EPYC).", "a crystal's single points in VASP, in r²SCAN+rVV10, r²SCAN, PBEsol and the LDA, with Bader's charges by critic2, 2 runs (12 atoms): 155 to 179 s each on 16 vCPUs (AMD EPYC).", "a crystal's r²SCAN+rVV10 relaxation in VASP, with steps from PET-MAD, 2 runs (12 atoms): 330 to 446 s each on 8 vCPUs (Intel Xeon)."]}